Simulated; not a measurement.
{"formula": "Ac2Te2S", "space_group": "Cmc2_1", "property": "band gap", "method": {"name": "HSE06, without phonons or spin–orbit coupling, but for the values that name the coupling", "program": "dft", "known_error": "In our tests on 150 semiconductors to which it gave 1 to 4 eV, HSE06 missed the measured gap by 0.3 eV on average, and was up to about 1 eV too narrow in ionic ones."}, "notes": ["The change that spin–orbit coupling makes to the gap is from HSE06 made self-consistent with it.", "In our tests on 16 gaps under 4 eV, HSE06 with the coupling was 0.2 eV narrower than measured on average, and it can be 1 eV narrower in an ionic crystal.", "Coordinates of k are in the reciprocal axes of the conventional cell."], "structure": {"cell": {"a": 4.706, "b": 18.319, "c": 8.437}, "sites": [["Ac", "4a", 0, 0.0518, 0], ["Ac", "4a", 0, 0.3229, 0.0742], ["Te", "4a", 0, 0.3026, 0.4705], ["Te", "4a", 0, 0.4516, 0.8023], ["S", "4a", 0, 0.0955, 0.6592]], "relaxed_in": "r²SCAN+rVV10", "starting_structure": "a calculated one from the Alexandria database"}, "values": {"band_gap_eV": 2.08, "gap_type": "direct", "valence_top_at": "zone-boundary point k = (0, 1, 0)", "conduction_bottom_at": "zone-boundary point k = (0, 1, 0)", "least_direct_gap_eV": 2.08, "band_gap_with_spin_orbit_eV": 1.9, "gap_type_with_spin_orbit": "indirect", "least_direct_gap_with_spin_orbit_eV": 1.96}, "ground_state": {"method": "r²SCAN+rVV10", "program": "dft", "energy_above_hull_meV_per_atom": 35, "band_gap_eV": 1.76, "band_gap_with_spin_orbit_eV": 1.61, "magnetic_order": "none"}, "run_times": {"this_property": ["HSE06 single point with band energies (10 atoms, 36 k-points, bands at 5 k-points): 54 s on 32 vCPUs (Intel Xeon).", "HSE06 single point with band energies (10 atoms, 10 k-points, bands at 2 k-points): 16 s on 16 vCPUs (Intel Xeon).", "HSE06+SOC single point with band energies (10 atoms, 10 k-points, bands at 2 k-points): 15 min on 32 vCPUs (Intel Xeon).", "Together these used 8.3 vCPU-hours."]}}